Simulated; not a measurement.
{"formula": "RhPdAuSn", "space_group": "Pmmm", "property": "Bader charges", "method": {"name": "r²SCAN, with Bader's analysis of the density", "program": "our DFT code", "known_error": "In our tests on over 100 crystals, our DFT code's and VASP's mean charges of an element differed by 0.01 e in the median, and by about 0.3 e at most, in perchlorates, where our DFT code's match a calculation with all the electrons."}, "notes": ["A Bader charge is not an oxidation state: in a salt it's usually smaller, and in an alloy it also counts how the atoms share the space.", "Our own script averages the atoms' charges, and gives any maximum of the density on a bond between two like atoms of a non-metal or metalloid to those atoms.", "Electrons between the atoms, as in an electride, count as an atom's unless the density has a maximum there.", "The values leave out spin–orbit coupling."], "values": {"mean_charges_e": {"Rh": -0.28, "Pd": -0.23, "Au": -0.4, "Sn": 0.91}, "mean_basin_volumes_Å3": {"Rh": 16.4, "Pd": 15.9, "Au": 18.1, "Sn": 15.3}}, "structure": {"cell": {"a": 3.798, "b": 4.071, "c": 4.241}, "sites": [["Rh", "1a", 0, 0, 0], ["Pd", "1g", 0, 0.5, 0.5], ["Au", "1d", 0.5, 0, 0.5], ["Sn", "1f", 0.5, 0.5, 0]], "relaxed_in": "r²SCAN", "starting_structure": "a calculated one from the Alexandria database"}, "ground_state": {"method": "r²SCAN", "program": "our DFT code", "energy_above_hull_meV_per_atom": 47, "magnetic_order": "none"}, "run_times": {"this_property": ["Our DFT code, r²SCAN single point with Bader charges (4 atoms, 3,168 k-points): 37 s on 4 vCPUs (AMD EPYC)."]}}